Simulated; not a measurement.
{"formula": "Sr2DyCu2GaO7", "space_group": "Ima2", "property": "relaxed structure and formation energy", "method": {"name": "r²SCAN+U (U = 3 eV on Cu)", "program": "our DFT code", "known_error": "On oxides, oxysalts and halides of mono- and divalent Cu in our tests, each left out of the fit of its elements' energies, it missed measured formation enthalpies by 0.02 eV per atom on average. Its competing phases and elements may have used one too. Put on one zero, their energies agreed within 0.13 meV per atom in nine of ten, but about one magnetic run in fifty ended in another state."}, "notes": ["A learned potential took the relaxation's first steps, and DFT finished it. No distortion of lower symmetry was looked for, except any that an order of spins or orbitals brings, so the crystal may be unstable against one.", "The hull is built from a list of measured and predicted phases of these elements, in the same method. Most of those were relaxed by a learned potential and then loosely by DFT, which in a few left the potential's cell as it was.", "The energies of the metals with a U, and of O₂, F₂ and Cl₂, each have a shift that is fitted to measured formation enthalpies.", "A label such as O1 counts that element's sites, in the structure's order.", "Our list of phases has no other structure of this formula, so none was compared.", "Dy is calculated as trivalent, with its 4f electrons held in the core, so their moment and levels are left out. Its PAW file is pslibrary's, regenerated with an added f projector that was set by agreement with VASP.", "Holding 4f in the core leaves false steps in formation energy from one lanthanide to the next. In our tests against measurement, and relative to La₂O₃, the sesquioxides in plain r²SCAN are bound too weakly by 0.4 eV for each Pr, 0.25 for Nd and 0.1 for Sm, and too strongly by up to 0.1 for Tb to Er and 0.2 for Tm. Gd's and Lu's, with 4f in the valence, are 0.15 and 0.2 too weak on that scale. The steps are smaller in alloys. The energy above the hull mostly cancels these steps. A frozen 4f shell overstates the lanthanides' contraction. In our r²SCAN tests against measured cells, insulators' volumes were typically 2% too large with Pr or Nd and 1 to 2% too small with Dy to Tm, against 0.5% too large with Y, La or Lu.", "In our tests on ten oxides and oxychlorides of divalent Cu, the gap in r²SCAN with a U missed measured ones by 0.4 eV on average, and was from 1.0 too narrow to 0.4 too wide.", "r²SCAN+U can choose the wrong magnetic order, or give one to a crystal that really has none."], "caution": "Some of these results are doubtful; see the notes after them.", "structure": {"cell": {"a": 22.832, "b": 5.473, "c": 5.382}, "sites": [["Sr", "8c", 0.1506, 0.0155, 0], ["Dy", "4a", 0, 0, 0.0028], ["Cu", "8c", 0.0723, 0.5007, 0.0033], ["Ga", "4b", 0.25, 0.5703, 0.9608], ["O", "4b", 0.25, 0.618, 0.6115], ["O", "8c", 0.0618, 0.2446, 0.2482], ["O", "8c", 0.0641, 0.7548, 0.7584], ["O", "8c", 0.176, 0.0425, 0.5253]], "relaxed_in": "r²SCAN+U (U = 3 eV on Cu)", "before_relaxation": {"source": "a calculated one from the Materials Project", "space_group": "Ima2", "cell": {"a": 23.169, "b": 5.518, "c": 5.415}, "sites": [["Sr", "8c", 0.1512, 0.0153, 0], ["Dy", "4a", 0, 0, 0.0025], ["Cu", "8c", 0.0715, 0.5006, 0.0026], ["Ga", "4b", 0.25, 0.5683, 0.9611], ["O", "4b", 0.25, 0.6166, 0.6092], ["O", "8c", 0.0611, 0.2489, 0.252], ["O", "8c", 0.0649, 0.7495, 0.7525], ["O", "8c", 0.1762, 0.0446, 0.5258]]}}, "values": {"formation_energy_eV_per_atom": -2.443, "energy_above_hull_meV_per_atom": 0, "band_gap_eV": 1.22, "gap_is_direct": false, "least_direct_gap_eV": 1.9, "density_g_per_cm3": 6.39, "volume_Å3_per_atom": 12.93, "magnetic_order_without_4f_moments": "antiferromagnetic", "kind_of_order_is_decided_in_this_method": true, "net_moment_without_4f_moments_μB_per_formula_unit": 0.0, "dimensions_of_bonding": 3, "is_polar": true, "nearest_neighbours_Å": {"Ga–O": 1.83, "Cu–O": 1.93, "Dy–O": 2.35, "Sr–O": 2.46}, "neighbours": {"Sr": "9 O at 2.46 to 3.11 Å", "Dy": "8 O at 2.35 to 2.45 Å [DyO₈ cube]", "Cu": "5 O (2 at 1.93, 2 at 1.94 and 1 at 2.38 Å) [CuO₅ square pyramid]", "Ga": "4 O (2 at 1.83, 1 at 1.89 and 1 at 1.90 Å) [GaO₄ tetrahedron, angles 103 to 134°]", "O1": "2 Ga at 1.89 and 1.90 Å (123° apart) and 2 Sr at 2.46 Å", "O2 and O3": "2 Cu at 1.93 to 1.94 Å (165 to 169° apart), 2 Dy at 2.35 to 2.45 Å and 2 Sr at 2.73 to 2.83 Å", "O4": "1 Ga at 1.83 Å, 1 Cu at 2.38 Å and 4 Sr at 2.49 to 3.11 Å"}, "shortest_distances_of_other_pairs_Å": {"Dy–Cu": 3.15, "Sr–Cu": 3.2, "Cu–Cu": 3.3, "Ga–Ga": 3.33, "Sr–Ga": 3.34, "Sr–Dy": 3.44, "Sr–Sr": 3.72, "Dy–Dy": 3.84}, "lowest_mixture_of_other_formulas": [{"formula": "SrCuO2", "space_group": "Cmcm", "share_of_atoms": 0.385, "formation_energy_eV_per_atom": -1.993, "structure_is_from": "the Materials Project"}, {"formula": "Sr3Ga4O9", "space_group": "P-1", "share_of_atoms": 0.308, "formation_energy_eV_per_atom": -2.631, "structure_is_from": "the Materials Project"}, {"formula": "Dy2O3", "space_group": "Ia-3", "share_of_atoms": 0.192, "formation_energy_eV_per_atom": -4.0, "structure_is_from": "the Materials Project"}, {"formula": "CuO", "space_group": "C2/c", "share_of_atoms": 0.115, "formation_energy_eV_per_atom": -0.813, "structure_is_from": "the Materials Project"}], "energy_above_that_mixture_meV_per_atom": -4}, "notes_on_the_results": {"notes": ["The formation energy is relative to fcc Sr (ferromagnetic in r²SCAN, unlike the real metal; the moments lower it by about 8 meV per atom), hcp Dy (taken without spin, though weak 5d moments would lower it by about 20 meV per atom), Cu's fitted energy, α-Ga and O₂'s fitted energy.", "The relaxed crystal is itself among the listed phases, one from the Materials Project, and the Materials Project or the COD lists a sample in its space group.", "Occupations of the d shells' natural orbitals, out of 1 for each spin, with U = 3 eV on Cu: Cu, majority 1.00 × 3, 0.98, 0.97 and minority 1.00 × 3, 0.97, 0.42.", "The electrons with a U may settle in several states, and this is the lowest that a search found in this cell.", "The band gap is indirect, from the zone-boundary point k = (0.5, 0.5, 0) to the zone-boundary point k = (0, 0.5, 0.5). The least direct gap lies at the zone-boundary point k = (0, 0.5, 0.5). Here k is in the reciprocal axes of the conventional cell."]}, "run_times": {"relaxation_and_ground_state": ["The learned potential PET-OMat, first guess at the structure, which DFT may not use (26 atoms): 10 s on 4 vCPUs (AMD EPYC).", "Our DFT code, r²SCAN+U single point, 5 runs (26 atoms): from 34 s (24 k-points, spin-polarised, light settings) to 68 s (25 k-points, spin-polarised) on 4 vCPUs (AMD EPYC), summing to 3.8 min.", "Our DFT code, r²SCAN+U single point, 15 runs (spin-polarised): from 24 s (26 atoms, 72 k-points, light settings) to 1.9 min (52 atoms, 36 k-points, light settings) on 16 vCPUs (AMD EPYC), summing to 16 min.", "Our DFT code, r²SCAN+U search for the lowest filling of the orbitals, 2 runs (26 atoms, 9 k-points, spin-polarised, light settings): 33 s to 2.4 min each on 4 vCPUs (AMD EPYC).", "Our DFT code, r²SCAN+U relaxation, 2 runs (26 atoms, spin-polarised): 49 s (25 k-points, 7 steps) and 3.9 min (147 k-points, 9 steps) on 16 vCPUs (AMD EPYC).", "Our DFT code, r²SCAN+U single point with band energies, 3 runs (26 atoms, 147 k-points, spin-polarised): from 59 s (bands at 8 k-points) to 1.9 min (bands at 83 k-points) on 16 vCPUs (AMD EPYC), summing to 4.3 min.", "Together these used 7.1 vCPU-hours."]}}